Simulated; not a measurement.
{"formula": "Hf6NiGa2", "space_group": "P-62m", "property": "Bader charges", "method": {"name": "r²SCAN, with Bader's analysis of the density", "program": "our DFT code", "known_error": "In our tests on over 100 crystals, our DFT code's and VASP's mean charges of an element differed by 0.01 e in the median, and by about 0.3 e at most, in perchlorates, where our DFT code's match a calculation with all the electrons."}, "notes": ["A Bader charge is not an oxidation state: in a salt it's usually smaller, and in an alloy it also counts how the atoms share the space.", "Our own script averages the atoms' charges, and gives any maximum of the density on a bond between two like atoms of a non-metal or metalloid to those atoms.", "Electrons between the atoms, as in an electride, count as an atom's unless the density has a maximum there.", "The values leave out spin–orbit coupling."], "structure": {"cell": {"a": 7.72, "c": 3.343}, "sites": [["Hf", "3f", 0.4018, 0, 0], ["Hf", "3g", 0.7475, 0, 0.5], ["Ni", "1a", 0, 0, 0], ["Ga", "2d", "1/3", "2/3", 0.5]], "relaxed_in": "r²SCAN", "starting_structure": "a calculated one from the Open Quantum Materials Database"}, "values": {"mean_charges_e": {"Hf": 0.88, "Ni": -2.08, "Ga": -1.59}, "mean_basin_volumes_Å3": {"Hf": 17.8, "Ni": 19.9, "Ga": 22.9}}, "ground_state": {"method": "r²SCAN", "program": "our DFT code", "energy_above_hull_meV_per_atom": 0, "magnetic_order": "none"}, "run_times": {"this_property": ["Our DFT code, r²SCAN single point with Bader charges (9 atoms, 735 k-points): 56 s on 4 vCPUs (AMD EPYC)."]}}